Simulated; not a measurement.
{"film": "amorphous In–Ga–Zn oxide (In:Ga:Zn = 4:2:3)", "defect": "an oxygen vacancy", "series": "Oxygen vacancies in amorphous In–Ga–Zn oxide (In:Ga:Zn = 4:2:3), from site to site", "method": "Plane-wave PAW DFT in our DFT code, at the one k-point (¼, ¼, ¼) and at the film's own fixed lattice. r²SCAN found the structures, with the middle of a smooth cutoff at 330 eV in the searches and then at 540 eV. HSE06, DD-PBE0 and HISS are single points at those structures, at 510 eV. DD-PBE0 has 1/ε∞ = 0.267 of exact exchange, by the film's calculated ε∞, and HISS is a double range-separated hybrid. An even number of electrons was relaxed without spin, and then tested for a lower magnetic state in r²SCAN, but in the hybrids only at saddles with a narrow gap. \"HSE06, relaxed\" is no single point, but has each structure converged again in HSE06. At each charge DFT relaxed starting structures about the site, and for a full shell that stayed there a learned potential proposed more. The lowest form at the site was taken, which needn't be the lowest in the cell. Where hops were searched, it then settled, step by step, into any lower minimum that it reaches with its electrons kept, either over less than 0.2 eV or, if that minimum is no hop away, by a way no higher than its lowest hop. Values are for the settled form unless they say otherwise. A vacancy lies at that O site of the perfect film which is left over when all O are matched to those by the least movement, so it can move while trapped electrons stay on some of the same metals. An ionised one often settles at another site, and its main level then includes that move. Annealing, which wasn't done, would let an ionised one find lower sites and the glass close up further about it, and so raise its levels. A formation energy has the Fermi level at the conduction edge, counts O from ½O₂ and H from ½H₂ at rest, and has Kumagai and Oba's correction for a charge's images. A level (q/q′) is the Fermi level at which those charges tie. Levels are counted from the same method's conduction edge in the perfect cell, with its atoms at rest, so a negative one is in the gap and a positive one in the band. That edge is at Γ, from a 2×2×2 mesh. Electrons that spread over more than a quarter of the atoms are the band's, and give no value. Atoms' shares and charges, lengths and harmonic wavenumbers are r²SCAN's. A free energy adds the ideal gas and three modes for each atom that comes or goes, and no other change in the film's vibrations or edges. To see whether the glass itself had relaxed, each full shell's form was undone, with any missing O put back in the best of up to 25 holes. A form one hop away wasn't, and may include such a gain. It's the end of one of the lowest few hops, and others may end lower. In, Ga and Zn count as bonded to O within 2.65, 2.35 and 2.5 Å, and to H within 2.45, 2.2 and 2.25. A bond to O is broken or made if it passes that by 0.15 Å on both sides. Coordinates are in Å from the O, the vacant site, the H or the middle of two H.", "film's_making": "The film is modelled by 6 cubic, periodic and stoichiometric cells of 168 atoms, with no surface and no hydrogen of their own. A learned potential cooled each from a melt, at 10 K/ps from 1,900 to 700 K, at no pressure. 2 more of this film's cells were dropped for beginning to crystallise. r²SCAN relaxed the cells to zero pressure, though a cube keeps a shear stress of about 1 GPa, and aged them: it put a vacancy (neutral, and +2) or a proton at each O, or a hydride beside each metal atom, relaxed, undid that and relaxed again, and kept any form that was over 0.04 eV lower with no O–O or metal–metal bond. A wider search can still find lower ones. A sputtered or ALD film isn't made so, and its structure may differ.", "known_errors": "At 34 sites r²SCAN's search was repeated with twice the effort and another seed. Of their 60 forms, 49 kept their energy within 0.05 eV. Seven came out lower, by up to 0.4 eV (about 30% of r²SCAN's gap), and four higher, by up to 0.75. Forms in five compositions were relaxed again in cells eight times as large, in r²SCAN at the lower cutoff and with no new search. Some bare vacancies then gave their electrons to the band, and fell by 0.4 to 1.5 eV (30% of r²SCAN's gap or more), so the small cell can hold forms that a film wouldn't. They were all three neutral ones whose filled level lay within 0.3 eV of the conduction edge, three of 13 from there to 0.7, and seven of nine at +1 within 0.6, but none of 13 deeper forms. With electrons kept at the defect, 39 levels moved by 0.05 eV (root mean square; 4% of that gap), and 81 formation energies by 0.06, but 20 others, in which more than five atoms move over 0.5 Å, by 0.18 (15%). At the same structures, 16 r²SCAN levels differed in VASP by 0.04 eV, and 40 formation energies by 0.07 (root mean squares; 3 and 5% of the gap). From each method's conduction edge, 29 levels lay on average 0.57 eV higher in r²SCAN than in the RPA with G₀W₀'s edge, and 0.40 higher in HSE06 (19 and 14% of G₀W₀'s gap). DD-PBE0's and HISS's differed from the RPA's by 2 and 5% of it (root mean squares), though their gaps are 17% wider. Where the ionised vacancy barely stays at its site, how far it settles depends on the search. ", "lab_check": "We found no measured thermodynamic level or formation energy of this defect in an amorphous film, so those and their trends with composition are unchecked. In crystalline ZnO, each method makes the vacancy deep, with no stable +1 charge, as is observed. Its filled level's depth there was 32% (1.0 eV) less than its absorption peak's energy in HSE06, which misses our bar of 0.8 eV, and 9 to 11% less in DD-PBE0 and HISS. With no bar set, 53 neutral vacancies' filled levels in amorphous InGaZnO₄ were compared with the mean optical depths of states in two sorts of transistor, which were put down to vacancies only by comparison with DFT. On average HSE06's were 17 and 31% too shallow, DD-PBE0's 36 and 13% too deep, and HISS's within 15%. HSE06's gap of amorphous InGaZnO₄ is 21% under measured ones, and DD-PBE0's and HISS's are 8 to 9% over.", "cell": {"atoms": "In32 Ga16 Zn24 O96", "side_Å": 12.96, "film's_density_g/cm³": 6.04}, "site": "cell 4, site 80 (In3Zn), an O that was chosen at random, apart from its cell's others", "that_O_in_the_perfect_film": {"its_metals_(and_how_many_O_each_has)": "Zn at 1.94 Å (4 O), In at 2.12 Å (5 O), In at 2.24 Å (5 O), In at 2.28 Å (6 O)", "Bader_charge_e": -1.27, "electron's_potential_energy_over_the_mean_at_O_eV": -0.16, "atoms_within_3.5_Å_xyz": "O 0.00 0.00 0.00; Zn 0.27 -0.09 1.92; In -1.72 -1.06 -0.65; In -0.06 2.13 -0.70; In 1.48 -1.57 -0.75; O 1.88 2.14 0.22; O -0.37 -2.78 -0.64; O 2.57 -0.88 0.98; O -1.57 1.43 -2.02; O -1.60 0.86 2.33; O 1.05 -0.83 -2.70; O -3.23 0.27 -0.17; O -2.35 -1.81 1.43"}, "cell's_gap_eV": {"r²SCAN": 1.03, "HSE06": 2.09, "DD-PBE0": 2.94, "HISS": 3.02, "HSE06, relaxed": 2.14}, "calculated_static_permittivity_in_the_correction": 13.1, "charges": [{"charge": "+2", "starting_structures": "28, of which 3 went to another place or bonding", "has_settled_at_another_O_site": {"its_metals_(and_how_many_O_each_has)": "Ga at 1.85 Å (4 O), Zn at 2.09 Å (5 O), In at 2.18 Å (5 O)", "Bader_charge_e": -1.31, "electron's_potential_energy_over_the_mean_at_O_eV": 0.32}, "from_the_chosen_site_Å": 6.61, "film's_change": {"furthest_move": "O by 2.93 Å", "move_over_0.5_Å": "3 O, 1 In and 1 Zn", "bonds_broken": "5 In–O, 1 Ga–O and 3 Zn–O", "bonds_made": "4 In–O, 1 Ga–O and 3 Zn–O"}, "atoms_within_3.5_Å_xyz": "Ga -0.49 -1.54 1.48; O -1.39 -1.79 -0.11; O 1.28 -1.19 1.88; O 2.30 -0.68 -0.93; Ga 2.48 -0.24 0.82; Zn 1.12 -0.15 -2.44; O -1.88 -0.45 1.95; In -0.63 2.59 0.70; O 2.12 1.57 0.83; O -0.70 0.56 -2.72; O -2.48 1.94 -0.07; O 0.33 3.05 -1.10; Zn -0.88 -2.62 -1.74; Zn 2.15 2.28 -1.01; Ga -3.11 -1.01 0.64; O -0.83 2.08 2.65; O 0.74 -2.09 -2.67; In -2.58 1.23 -1.97", "formation_energy_eV": {"r²SCAN": 2.11, "HSE06": 2.28, "DD-PBE0": 3.05, "HISS": 3.36, "HSE06, relaxed": 2.33}, "of_which_the_images'_correction_in_r²SCAN_eV": 0.38, "a_lower_form_one_hop_away": {"hop": "the vacancy moves", "barrier_in_r²SCAN_eV": 0.65, "formation_energy_eV": {"r²SCAN": 1.93, "HSE06": 2.09, "DD-PBE0": 2.85, "HISS": 3.09, "HSE06, relaxed": 2.15}}, "formation_energy_at_the_chosen_site,_before_it_settles_eV": {"r²SCAN": 3.23, "HSE06": 3.41, "DD-PBE0": 4.19, "HISS": 4.53, "HSE06, relaxed": 3.46}}, {"charge": "+1", "starting_structures": "5, of which 3 gave electrons to the conduction band", "trapped_electrons": {"of_the_highest_filled_level": "In with 4 O has 18% (and gains 0.33 e), Zn with 4 O has 10% (and gains 0.12 e), In with 5 O has 4% (and gains 0.10 e)", "closest_of_those_metals": "In–In at 3.30 Å, against 3.24 in the perfect film"}, "film's_change": {"furthest_move": "In by 0.79 Å", "move_over_0.5_Å": "1 In", "bonds_made": "1 In–O"}, "trapped_electrons'_Kohn–Sham_level_eV": {"r²SCAN": -0.33, "HSE06": -0.73, "DD-PBE0": -1.47, "HISS": -1.12, "HSE06, relaxed": -0.89}, "formation_energy_eV": {"r²SCAN": 3.79, "HSE06": 3.82, "DD-PBE0": 4.24, "HISS": 4.66, "HSE06, relaxed": 3.84}, "of_which_the_images'_correction_in_r²SCAN_eV": 0.12}, {"charge": "0", "starting_structures": "35, of which 6 gave electrons to the conduction band", "trapped_electrons": {"of_the_highest_filled_level": "In with 4 O has 22% (and gains 0.71 e), Zn with 4 O has 12% (and gains 0.24 e), In with 5 O has 4% (and gains 0.15 e)", "closest_of_those_metals": "In–Zn at 2.99 Å, against 3.39 in the perfect film"}, "film's_change": {"furthest_move": "In by 0.82 Å", "move_over_0.5_Å": "1 In and 1 O", "bonds_broken": "1 In–O and 1 Zn–O", "bonds_made": "1 In–O and 1 Ga–O"}, "atoms_within_3.5_Å_xyz": "In -1.44 -0.91 -0.52; Zn 0.30 -0.15 1.79; In 1.58 -1.83 -0.78; O 2.44 -0.88 0.93; O 1.63 2.34 0.00; O -1.57 0.86 2.27; O -1.53 1.60 -2.00; O -0.28 -2.91 -0.62; In -0.24 2.90 -0.94; O -3.20 0.24 -0.20; O 1.70 -0.57 -2.70; O -2.34 -1.80 1.47; O 0.87 1.19 3.17", "trapped_electrons'_Kohn–Sham_level_eV": {"r²SCAN": -0.53, "HSE06": -1.04, "DD-PBE0": -1.79, "HISS": -1.46, "HSE06, relaxed": -1.18}, "formation_energy_eV": {"r²SCAN": 3.69, "HSE06": 3.38, "DD-PBE0": 3.43, "HISS": 3.81, "HSE06, relaxed": 3.37}}], "level_(+2/0)_from_the_conduction_edge_eV": {"r²SCAN": 0.79, "HSE06": 0.55, "DD-PBE0": 0.19, "HISS": 0.22, "HSE06, relaxed": 0.52}, "that_level_with_the_lower_forms_one_hop_away_eV": {"r²SCAN": 0.88, "HSE06": 0.65, "DD-PBE0": 0.29, "HISS": 0.36, "HSE06, relaxed": 0.61}, "stable_charge_at_the_conduction_edge,_before_any_hop": {"r²SCAN": "+2", "HSE06": "+2", "DD-PBE0": "+2", "HISS": "+2", "HSE06, relaxed": "+2"}, "those_methods_agree_on_it": true, "levels_with_every_charge_at_the_chosen_site_eV": {"(+2/0)": {"r²SCAN": 0.23, "HSE06": -0.02, "DD-PBE0": -0.38, "HISS": -0.36, "HSE06, relaxed": -0.05}, "(+2/+1)": {"r²SCAN": 0.55, "HSE06": 0.4, "DD-PBE0": 0.05, "HISS": 0.13, "HSE06, relaxed": 0.37}, "(+1/0)": {"r²SCAN": -0.1, "HSE06": -0.44, "DD-PBE0": -0.81, "HISS": -0.85, "HSE06, relaxed": -0.47}}, "correlation_energy_U_there,_the_second_electron's_level_less_the_first's_eV": {"r²SCAN": -0.65, "HSE06": -0.84, "DD-PBE0": -0.86, "HISS": -0.98, "HSE06, relaxed": -0.84}, "notes": ["At charge +2, it settled further once its search was pooled with another in this cell.", "At charge +1, in r²SCAN, the highest filled level lies over the conduction edge or within 0.6 eV of it, so in a larger cell the band may take its electrons.", "At charge 0, r²SCAN's search found a way under 0.2 eV high on which it gives electrons to the conduction band."], "note_on_the_runs": "A run of rough relaxations has up to four, with the time of all and the steps of the longest.", "run_times": ["rough r²SCAN relaxations of a search, in our DFT code, 42 runs (167 to 168 atoms): 70 to 779 s each on 8 vCPUs (AMD EPYC).", "relaxations with a learned potential, and not DFT, 2 runs (167 atoms): 7 s each on one shared H100.", "rough r²SCAN relaxations of a search, in our DFT code, 16 runs (167 to 168 atoms): 164 to 1,582 s each on 4 vCPUs (AMD EPYC, AMD EPYC 9755, Intel Xeon).", "r²SCAN relaxation and single point, in our DFT code, 4 runs (167 atoms): 257 to 283 s each on 8 vCPUs (AMD EPYC, AMD EPYC 9755).", "single points in HSE06, DD-PBE0, HISS, with the search for lower states, in our DFT code, 2 runs (167 atoms): 49 to 99 s each on one H100.", "HSE06 relaxation and single point, in our DFT code (167 atoms): 28 s on one H100.", "single points in HSE06, DD-PBE0, HISS, with the search for lower states, in our DFT code, 3 runs (167 to 168 atoms): 37 to 54 s each on one H200.", "HSE06 relaxation and single point, in our DFT code, 3 runs (167 to 168 atoms): 27 to 28 s each on one H200.", "HSE06 relaxation and single point, in our DFT code (167 atoms): 2,112 s on 16 vCPUs (Intel Xeon).", "the molecule O₂ in each method, in our DFT code (2 atoms): 291 s on 8 vCPUs (AMD EPYC).", "r²SCAN force constants by finite differences, in our DFT code (168 atoms): 254 s on 8 vCPUs (AMD EPYC).", "r²SCAN relaxation and single point, in our DFT code (168 atoms): 13 s on one H200.", "single points in r²SCAN, HSE06, DD-PBE0, HISS, with the search for lower states, in our DFT code (168 atoms): 120 s on one H200.", "single points in HSE06, with the search for lower states, in our DFT code (168 atoms): 39 s on one H200."]}